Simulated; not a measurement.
{"step": "cyclo[C(CHC)CHCHCHCH]* → CHCHC(CHC)CHCH*", "face": "Ni(111)", "about": "Part of a network of reactions for the thermal atomic layer deposition of Ni on itself. The slab was cut from the crystal at rev-vdW-DF2's lattice (a = 3.497 Å), and is 6.1 Å thick, with its lowest 50% of atoms held. It's a magnet in rev-vdW-DF2, with up to 0.7 μB on an atom, and the learned potentials that proposed its structures take no spin. In rev-vdW-DF2's tests of this slab with Cl, CO and an adatom, a finer k-mesh than the energies' moved an energy of adsorption by up to 0.01 eV (0.8%), a wider cell (where the site was the same) by 0.007 eV (0.4%), and more held layers by 0.01 eV (0.6%), where the percentages are of those energies' mean size. r²SCAN+rVV10 makes the clean slab a stronger magnet than rev-vdW-DF2 does (0.81 μB an atom against 0.65), and can stand apart on it: counted from CH₄ and H₂, it puts a C atom 0.48 eV higher, against at most 0.13 on the pure metals without spin.", "method": "Plane-wave PAW DFT in our DFT code. rev-vdW-DF2 made the structures and vibrations, from starts that learned potentials proposed, and r²SCAN+rVV10, optB88-vdW and RPBE are single points on those structures. optB88-vdW is close kin to rev-vdW-DF2, so their agreement shows little, and RPBE has no dispersion, so it binds large fragments too weakly. A star marks what is adsorbed. Each fragment is alone in its cell on a clean face, where a film that grows is crowded and rough. Energies are electronic, with no zero-point energy unless they say so. The slab is Ni64, with its lowest 32 atoms held, in a cell of 0.85 nm² by 22.5 Å, with a dipole correction. Its k-mesh is 2×2 shifted for structures and 3×3 shifted for energies, which are extrapolated from a Gaussian smearing of 0.2 eV. Each energy had a search for lower electronic states. rev-vdW-DF2's also tested for a magnet, and the other methods have spin only where it found one. Wavenumbers are with the slab held still, so by the reduced mass the stretch of a bond to one of its atoms is too low, by up to about half where that atom is much the lighter. Reactants and products are each at their lowest found, and apart, from runs that aren't among those timed here. Atoms count as bonded within 1.22 times the sum of their covalent radii plus 0.1 Å, and hollows of different stacking aren't told apart.", "search": "The learned potential PET-MAD began 18 scans and 40 guesses with the bonds half made, and refined the lowest, which it also tried at 24 other places. Another learned potential climbed from 32 copies of the lowest tops. DFT tried 2 of the lowest paths, and a lower one may exist. Moves between sites and conformers are taken to be faster than the step. One calculator jumped between all these structures, which is the likely cause of any warning on its trajectory's energy.", "known_errors": ["Against 15 barriers of small molecules on Ru, Rh, Ir and NiAl, derived from measurements (three are those of functionals that match molecular beams, one of them RPBE), the mean absolute error was 0.41 eV (46% of the mean size) in rev-vdW-DF2, 0.50 (55%) in r²SCAN+rVV10, 0.35 (39%) in optB88-vdW and 0.16 (18%) in RPBE. On average rev-vdW-DF2 put the 7 from the gas 0.56 eV (77%) too low, the 5 splittings on the surface 0.29 eV (31%) too low and the 3 recombinations 0.28 eV (22%) too high. In rev-vdW-DF2, 29 differences between them of over 0.2 eV (0.87 on average) were 58% off, and 86% had the right sign. So rev-vdW-DF2 missed our pass mark (0.2 eV and 25%, with differences under 50% off and 85% right in sign). RPBE met it. Trends between faces are barely tested. No measured case had a halogen, a precursor or a large ligand, or was on Mo or a silicide.", "A random 162 steps were searched again on PET-MAD alone, about three times as hard and from another seed. In rev-vdW-DF2 its top was over 0.1 eV lower (about 14% of a typical barrier) in 24, and that much higher in 11. Only 10 of the lower ones were converged saddles that lead to the products, and those were at most 0.5 eV lower.", "As a test of the program alone, VASP made r²SCAN+rVV10 single points on the same structures for 1099 steps of smaller fragments without spin. Its barriers differed from our DFT code's by a mean 0.004 eV (0.6% of their mean size), and by at most 0.03."], "outcome": "The top is a saddle that was converged on DFT's forces, with a negative curvature along its mode. DFT relaxations from its two sides gave the structures before and after it. Those could stop at 0.05 eV/Å, so either may be a shelf and no true minimum.", "top_above_the_reactants_eV": {"rev-vdW-DF2": 0.99, "r²SCAN+rVV10": 1.05, "optB88-vdW": 1.06, "RPBE": 1.11, "range": "0.12 eV, 11% of their mean size (0.07 eV without RPBE)"}, "reaction_energy_eV": {"rev-vdW-DF2": 0.7, "r²SCAN+rVV10": 0.56, "optB88-vdW": 0.79, "RPBE": 0.88, "range": "0.32 eV, 44% of their mean size (0.23 eV without RPBE)", "signs": "agree"}, "rates": {"about": "By transition-state theory, at kT/h over the highest in free energy of the top and the two sides, with no tunnelling, diffusion or count of equivalent paths. Where two fragments meet, a constant is per site, and is to be multiplied by both coverages. The adsorbate's atoms vibrate harmonically on a rigid slab, with imaginary modes and those under 50 cm⁻¹ raised to that, which understates the entropy of what is loosely bound.", "°C": [200, 300, 400], "forward": {"rev-vdW-DF2_zero_point_change_to_the_top_eV": -0.1, "rev-vdW-DF2_prefactor_over_the_top_at_300_°C_per_s": "4.1e+12", "log10_rate_constant_per_s": {"rev-vdW-DF2": [3.1, 4.8, 6.0], "r²SCAN+rVV10": [2.4, 4.2, 5.5], "optB88-vdW": [2.3, 4.2, 5.5], "RPBE": [1.8, 3.7, 5.1], "range": [1.3, 1.1, 0.9], "range_without_RPBE": [0.8, 0.6, 0.5]}}, "backward": {"rev-vdW-DF2_zero_point_change_to_the_top_eV": -0.01, "rev-vdW-DF2_prefactor_over_the_top_at_300_°C_per_s": "1.1e+13", "log10_rate_constant_per_s": {"rev-vdW-DF2": [10.0, 10.6, 11.0], "r²SCAN+rVV10": [7.8, 8.7, 9.4], "optB88-vdW": [10.2, 10.7, 11.1], "RPBE": [10.5, 11.0, 11.3], "range": [2.7, 2.3, 1.9], "range_without_RPBE": [2.4, 2.0, 1.7]}}}, "in_rev-vdW-DF2": {"apart": {"cyclo[C(CHC)CHCHCHCH]*": "C to 3 Ni; C to 1 Ni (×6)", "CHCHC(CHC)CHCH*": "C to 3 Ni (×3); C to 1 Ni (×4)"}, "along_the_path": {"before": {"eV_against_the_top_on_the_structures_mesh": -1.0, "parting_C7–C9_Å": 1.44, "bonded": "C to 3 Ni; C to 1 Ni (×6)"}, "top": {"eV_against_the_top_on_the_structures_mesh": 0.0, "parting_C7–C9_Å": 2.06, "bonded": "C to 3 Ni (×2); C to 1 Ni (×4); C to 2 Ni"}, "after": {"eV_against_the_top_on_the_structures_mesh": -0.29, "parting_C7–C9_Å": 2.66, "bonded": "C to 3 Ni (×3); C to 1 Ni (×4)"}}, "at_the_top": {"bonds_to_the_slab_Å": {"C1–Ni(s)": [1.83, 1.85, 1.93], "C2–Ni(s)": [2.07], "C4–Ni(s)": [2.25], "C5–Ni(s)": [1.97], "C7–Ni(s)": [1.93, 2.08], "C9–Ni(s)": [1.92, 2.18, 2.31], "C11–Ni(s)": [1.98]}, "own_bonds_Å": {"C1–C2": 1.41, "C2–C4": 1.47, "C4–C5": 1.45, "C5–C7": 1.46, "C4–C11": 1.46, "C9–C11": 1.44}, "bader_charge_e": -1.0, "bader_charges_e": {"C1": -0.43, "C2": -0.08, "C4": -0.06, "C5": -0.1, "C7": -0.26, "C9": -0.28, "C11": -0.1}, "work_function_eV": {"clean": 5.33, "with_it": 4.26}, "d_band_centre_of_the_bonded_atoms_when_clean_eV": -1.46, "moment_of_the_cell_μB": {"clean": 41.45, "with_it": 38.3}, "largest_move_of_a_slab_atom_Å": 0.15, "wavenumbers_cm-1": "372i 128 168 211 311 388 415 440 480 491 504 526 558 571 653 681 710 767 774 808 855 982 1031 1107 1120 1146 1165 1212 1276 1337 1350 2936 2968 3017 3033 3037", "structure_Å": "C1 0.00 0.00 1.24; C2 0.18 -1.14 2.05; H3 -0.60 -1.49 2.74; C4 1.41 -1.93 1.94; C5 2.77 -1.43 1.92; H6 3.00 -0.49 2.43; C7 3.81 -2.41 1.65; H8 4.63 -2.54 2.38; C9 2.58 -4.07 1.64; H10 2.88 -4.95 2.22; C11 1.37 -3.39 2.01; H12 0.61 -3.87 2.64; Ni(s) -0.15 -1.51 0.04; Ni(s) -1.32 0.72 0.15; Ni(s) 1.16 0.77 0.04; Ni(s) 2.37 -1.37 -0.01; Ni(s) 4.84 -1.47 0.11; Ni(s) 3.67 -3.60 0.13; Ni(s) 2.39 -5.74 0.06; Ni(s) 1.12 -3.65 0.07"}}, "run_times": ["a search for a fragment's poses with the learned potential PET-MAD (76 atoms): 679 s on 16 vCPUs (Intel Xeon).", "a search for a step's saddles with the learned potential PET-MAD (76 atoms): 395 s on 16 vCPUs (AMD EPYC).", "rev-vdW-DF2 search for a saddle and its ends in our DFT code, with the learned potential PET-MAD choosing the steps (76 atoms): 1,190 s on 16 vCPUs (AMD EPYC).", "rev-vdW-DF2 relaxation of a slab in our DFT code (64 atoms): 78 s on 16 vCPUs (AMD EPYC).", "rev-vdW-DF2 single point on a slab in our DFT code, with a search for lower electronic states, 3 runs (64 to 76 atoms): 145 to 510 s each on 16 vCPUs (AMD EPYC, Intel Xeon).", "r²SCAN+rVV10 single point on a slab in our DFT code, with a search for lower electronic states, 2 runs (64 to 76 atoms): 441 to 550 s each on 16 vCPUs (AMD EPYC, Intel Xeon).", "optB88-vdW single point on a slab in our DFT code, with a search for lower electronic states, 2 runs (64 to 76 atoms): 158 to 407 s each on 16 vCPUs (AMD EPYC, Intel Xeon).", "RPBE single point on a slab in our DFT code, with a search for lower electronic states, 2 runs (64 to 76 atoms): 169 to 316 s each on 16 vCPUs (AMD EPYC, Intel Xeon).", "searches for saddles and their ends with a learned potential, and not DFT (76 atoms): 17 s on one shared H100.", "rev-vdW-DF2 force constants of an adsorbate by finite differences in our DFT code, 2 runs (76 atoms): 708 to 826 s each on 16 vCPUs (AMD EPYC)."]}